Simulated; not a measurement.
{"fragment": "H2O", "formula": "H2O", "covered_by": "(EtCp)*, 4 in the cell, or 2.3 a nm²", "abbreviations": {"EtCp": "ethylcyclopentadienyl, C7H9"}, "face": "Mo(110)", "about": "Part of a network of reactions for the thermal atomic layer deposition of Mo on itself. The slab was cut from the crystal at rev-vdW-DF2's lattice (a = 3.149 Å), and is 6.7 Å thick, with its lowest 50% of atoms held. In rev-vdW-DF2's tests of this slab with Cl, CO and an adatom, a finer k-mesh than the energies' moved an energy of adsorption by up to 0.03 eV (1.5%), a wider cell (where the site was the same) by 0.02 eV (0.8%), and more held layers by 0.02 eV (0.9%), where the percentages are of those energies' mean size. ", "method": "Plane-wave PAW DFT in our DFT code. rev-vdW-DF2 made the structures and vibrations, from starts that learned potentials proposed, and r²SCAN+rVV10, optB88-vdW and RPBE are single points on those structures. optB88-vdW is close kin to rev-vdW-DF2, so their agreement shows little. RPBE has no dispersion, so it binds large fragments too weakly, to the slab and to each other. A star marks what is adsorbed. Energies are electronic, with no zero-point energy unless they say so. PET-MAD ran with D3 dispersion. The slab is Mo100, with its lowest 50 atoms held, in a cell of 1.75 nm² by 25 Å, with a dipole correction. Its k-mesh is 2×2 shifted for structures and 3×3 for energies, which are extrapolated from a Gaussian smearing of 0.2 eV. Each energy had a search for lower electronic states. rev-vdW-DF2's also tested for a magnet, and the other methods have spin only where it found one. In a bond or a structure the slab's atoms are marked (s) and the layer's (l), and z is from the slab's highest atom under the layer alone. Atoms count as bonded within 1.22 times the sum of their covalent radii plus 0.1 Å, and hollows of different stacking aren't told apart. Wavenumbers are with the slab held still, so by the reduced mass the stretch of a bond to one of its atoms is too low, by up to about half where that atom is much the lighter. The layer is held still too, so the stretch of a heavy atom's bond to one of its light atoms can be several times too low. The layer's copies are spectators, and whatever the equation names is added to them. Every structure has that same count, which stay whole on the slab but are arranged anew, and its energy is taken against the layer alone, as its own search arranged it, which needn't be the lowest way. What is added can squeeze the spectators into the rest of a small cell, which can cost more than on a wide face at this coverage. Only a metal atom that is added, bare or in a complex, may bond to spectators, and not if one of its ligands is their like. Any other bond to one counts as another species, and so as another step. Whether such a layer would form, or last at a process's temperature, isn't tested here.", "the_layer_alone_in_rev-vdW-DF2": {"copies_by_their_bonds": {"C to 1 Mo; C to 2 Mo (×4)": 3, "C to 1 Mo (×2); C to 2 Mo; C to 3 Mo (×2)": 1}}, "known_errors": ["Against 9 binding energies of H, O and small molecules on Ru, Rh and Ir, derived from measurements, the mean absolute error was 0.33 eV (29% of the mean size) in rev-vdW-DF2, 0.49 (43%) in r²SCAN+rVV10, 0.33 (29%) in optB88-vdW and 0.29 (25%) in RPBE. In rev-vdW-DF2, all of them were too strong. RPBE's error is mostly that of NH₃ and two alkanes, which it binds too weakly or not at all. In rev-vdW-DF2, 7 differences between them of over 0.2 eV (0.61 on average) were 25% off, and 100% had the right sign. So rev-vdW-DF2 missed our pass mark (0.2 eV and 25%, with differences under 50% off and 85% right in sign). Trends between faces are barely tested. No measured case had a halogen, a precursor or a large ligand, or was on Mo or a compound.", "That check is of clean faces. Among spectators only two values were checked, water's binding among O on Ru and CO's barrier to burning among O on Rh (with 0.44 of a layer, against the measured 0.5), and the mean absolute error was 0.18 eV (20% of the mean size) in rev-vdW-DF2, 0.33 (37%) in r²SCAN+rVV10, 0.18 (21%) in optB88-vdW and 0.27 (30%) in RPBE. These are too few for a pass.", "A lower arrangement may exist. A fragment that is no step's reactant has seldom had such a start.", "Of 161 random states and tops on covered faces, a search twice as long from another seed found one lower by over 0.1 eV for 29 (18%), by 1.12 eV at most, and only a higher one for 25. It found one for 1 of the 2 that had none.", "In 14 random cases with no spin in the narrower cells, VASP's r²SCAN+rVV10 gave the saddles' heights over their two ends within 0.008 eV of this program's on average (1.0% of their mean size), and 0.04 eV at worst."], "search": "The learned potential PET-MAD relaxed 73 starts, and then 32 changes to the lowest. Another learned potential relaxed the lowest again. DFT relaxed 4 of the proposed structures.", "reaction": "H2O(g) → H2O*", "its_energy_eV": {"covered": {"rev-vdW-DF2": -0.31, "r²SCAN+rVV10": -0.48, "optB88-vdW": -0.33, "RPBE": 0.39, "range": "0.87 eV, 230% of their mean size (0.17 eV without RPBE)", "signs": "differ, but only by RPBE's"}, "clean": {"rev-vdW-DF2": -0.68, "r²SCAN+rVV10": -0.79, "optB88-vdW": -0.69, "RPBE": -0.29}}, "rise_from_the_clean_face_eV": {"rev-vdW-DF2": 0.37, "r²SCAN+rVV10": 0.32, "optB88-vdW": 0.36, "RPBE": 0.68, "range": "0.36 eV, 83% of their mean size (0.05 eV without RPBE)", "signs": "agree"}, "in_rev-vdW-DF2": {"bonded": "O to 1 Mo", "bonded_on_the_clean_face": "O to 1 Mo", "bonds_to_the_slab_Å": {"O1–Mo(s)": [2.39]}, "own_bonds_Å": {"O1–H2": 1.0, "O1–H3": 0.98}, "bader_charge_e": -0.08, "bader_charges_e": {"O1": -1.16, "H2": 0.52, "H3": 0.56}, "work_function_eV": {"the_layer_alone": 3.34, "with_it": 3.26}, "wavenumbers_cm-1": "138 165 217 351 458 575 1453 3098 3559", "to_the_nearest_spectators_Å": ["H3–H(l) 1.82", "H2–H(l) 2.18", "H3–H(l) 2.26"], "structure_Å": "O1 0.00 0.00 2.21; H2 -0.05 0.97 1.97; H3 -0.79 -0.22 2.74; Mo(s) -0.52 -0.29 -0.10; H(l) -2.33 -1.08 3.22; H(l) 1.95 1.60 2.53; H(l) -2.22 1.51 2.50"}, "notes": ["Some of the clean face's values are from a cell of another width."], "run_times": ["a search for a fragment's layers with the learned potential PET-MAD (244 atoms): 8,285 s on 16 vCPUs (AMD EPYC).", "anneals by molecular dynamics, and relaxations with a learned potential, and not DFT (164 atoms): 132 s on one shared H100.", "relaxations with a learned potential, and not DFT, 2 runs (164 to 167 atoms): 2 s each on one shared H100.", "rev-vdW-DF2 relaxation of a slab in our DFT code, 9 runs (164 to 167 atoms): 325 to 925 s each on 16 vCPUs (AMD EPYC, Intel Xeon).", "a run of our DFT code that needed more memory, 3 runs (164 to 167 atoms): 347 to 451 s each on 16 vCPUs (AMD EPYC, Intel Xeon).", "rev-vdW-DF2 single point on a slab in our DFT code, with a search for lower electronic states, 3 runs (164 to 167 atoms): 249 to 350 s each on 32 vCPUs (AMD EPYC, Intel Xeon).", "a search for a fragment's poses with the learned potential PET-MAD (103 atoms): 180 s on 16 vCPUs (Intel Xeon).", "a search for a fragment's poses among spectators with the learned potential PET-MAD (167 atoms): 1,102 s on 16 vCPUs (Intel Xeon).", "rev-vdW-DF2 single point on a slab in our DFT code, with a search for lower electronic states, 2 runs (164 atoms): 218 to 1,869 s each on 16 vCPUs (Intel Xeon).", "r²SCAN+rVV10 single point on a slab in our DFT code, with a search for lower electronic states, 2 runs (164 to 167 atoms): 285 to 633 s each on 16 vCPUs (AMD EPYC, Intel Xeon).", "optB88-vdW single point on a slab in our DFT code, with a search for lower electronic states, 2 runs (164 to 167 atoms): 138 to 209 s each on 16 vCPUs (AMD EPYC, Intel Xeon).", "RPBE single point on a slab in our DFT code, with a search for lower electronic states, 2 runs (164 to 167 atoms): 103 to 348 s each on 16 vCPUs (AMD EPYC, Intel Xeon).", "rev-vdW-DF2 force constants of an adsorbate by finite differences in our DFT code (167 atoms): 614 s on 16 vCPUs (AMD EPYC)."]}